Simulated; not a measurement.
{"formula": "Be4B", "space_group": "P4/nmm", "property": "the elastic constants, and the bulk, shear and Young's moduli, in HSE06", "method": {"name": "small strains in HSE06, starting from the crystal as relaxed in HSE06", "program": "dft", "run_in": "HSE06", "as_run": ["The DFT code strained the relaxed crystal in HSE06. Its stresses are corrected for a coarse k-mesh by runs of r²SCAN. r²SCAN has next to no gap there, so a second coarse mesh checks that correction."], "in_general": "The crystal is relaxed in HSE06, with D3 dispersion if its ground state is in HSE06+D3 or has layers, chains or molecules, and strained slightly along each independent direction, in its magnetic order. Each cell's atoms are relaxed on a coarse k-mesh, and r²SCAN's change of stress on a fine one corrects for that, except in magnetic, correlated or nearly gapless insulators. The moduli are Hill's means at 0 K. The DFT code relaxes the crystal and each strained cell's atoms, and gives the stresses. Our own scripts combine them and fit the constants.", "caveats": ["Those differ slightly, which adds to the error of any difference between the runs, and can by itself fail a check."]}, "values": {"bulk_modulus_in_HSE06_in_GPa": 142, "shear_modulus_in_HSE06_in_GPa": 161, "Young's_modulus_in_HSE06_in_GPa": 351}, "structure": {"origin_choice": 2, "cell": {"a": 3.339, "c": 7.005}, "sites": [["Be", "2a", 0.75, 0.25, 0], ["Be", "2c", 0.25, 0.25, 0.4788], ["Be", "4f", 0.75, 0.25, 0.3034], ["B", "2c", 0.25, 0.25, 0.1697]], "relaxed_in": "HSE06", "starting_structure": "a measured one from the Crystallography Open Database"}, "notes_on_the_results": {"notes": ["The DFT code strained the relaxed crystal in HSE06. Its stresses are corrected for a coarse k-mesh by runs of r²SCAN. r²SCAN has next to no gap there, so a second coarse mesh checks that correction.", "Elastic constants in GPa (atoms relaxed under strains of about 2%, x along a and y in the plane of a and b): C₁₁ = 389, C₁₂ = −12.2, C₁₃ = 50.3, C₃₃ = 325, C₄₄ = 181, C₆₆ = 121.", "A polycrystal, by Hill's mean: bulk modulus 142 GPa, shear modulus 161 GPa, Young's modulus 351 GPa, Poisson's ratio 0.09.", "With 216 k-points on the coarse mesh in place of 144, the bulk and shear moduli are 142 and 163 GPa, and single strains' stiffnesses move by up to 2%.", "Held at HSE06's lattice and not its own, and with its atoms relaxed, r²SCAN gives a bulk modulus of 143 GPa and a shear modulus of 162 GPa."], "on_the_method": {"caveats": ["With 216 k-points on the coarse mesh in place of 144, the bulk and shear moduli are 142 and 163 GPa, and single strains' stiffnesses move by up to 2%."]}}, "run_times": {"this_calculation": ["r²SCAN relaxation in a fixed cell for the elastic constants, 5 runs (10 atoms, 2,312 k-points): from 6 s (4 steps) to 57 s (5 steps) on 16 vCPUs, summing to 1.7 min.", "HSE06 relaxation in a fixed cell for the elastic constants, 4 runs (10 atoms, 144 k-points): from 36 s to 69 s (both of those: 5 steps) on 16 vCPUs, summing to 3.4 min.", "r²SCAN single point for the elastic constants, 8 runs (10 atoms): from 6 s to 9 s (both of those: 144 k-points) on 4 vCPUs (Intel Xeon), summing to 57 s.", "r²SCAN single point for the elastic constants, 4 runs (10 atoms, 2,312 k-points): 3 to 5 s each on 16 vCPUs (AMD EPYC), summing to 17 s.", "HSE06 single point for the elastic constants, 4 runs (10 atoms, 216 k-points): 21 to 37 s each on 16 vCPUs, summing to 1.9 min.", "Together these used 2.0 vCPU-hours."]}}